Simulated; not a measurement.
{"material": "Hf₅Ga₃ on GaN(000-1)", "family": "contacts to nitride semiconductors", "design": {"semiconductor": "GaN", "face": "(000-1)", "contact": "Hf5Ga3"}, "name": "Hf₅Ga₃ on GaN(000-1)", "semiconductor": "GaN", "semiconductor_face": "(000-1)", "contact": "Hf5Ga3", "contact_structure": "relaxed from COD 1523286", "contact_space_group": "P6_3/mcm", "spin": "none, so any magnetic order is left out", "terminating_element": null, "segregated_element": null, "method": "Periodic cells of alternating semiconductor and contact, each with two interfaces and its own orientation of the contact, which takes the strain. The learned potential PET-MAD chose each cell's endings and arrangement. Our DFT code then relaxed all but the semiconductor's middle in r²SCAN (PAW, 480 eV). A barrier joins r²SCAN's Fermi level to the bulk's HSE06 band edges through the electrostatic potential in that middle, with spin–orbit coupling in the valence edge. It is the named face's, and the interface energy is the mean of that face's and the opposite one's. The interface energy is against the bulk semiconductor and the strained contact, whose strain energy is the learned potential's, at the chemical potentials given, which are in the middle of any range that is left free, and against the pure element for any added atoms. That with no reservoir has each cell at the potentials that favour it least, of those that the two crystals allow. A relaxation has settled once its forces are under 0.12 eV/Å and the next step promises under 0.03 eV, or once they are under 0.35 eV/Å and two steps have gained under 0.03 eV.", "check_against_measurements": {"summary": "This method failed its comparison with measurements on such contacts. Against published electron barriers of 13 contacts on GaN and AlN, it was 1.16 eV off (root mean square), though studies of n-type and p-type layers differ by more than that among themselves. Within one study, the difference between two contacts was 1.00 eV off, which is worse than the 0.42 eV of predicting none. AlGaN₂, BN, most compounds and interface energies are unchecked. That comparison came before the search was made to favour stoichiometric faces, and a rerun of most of its cases was still worse than predicting none. The calculated gaps of GaN and AlN are 3.15 and 5.61 eV, against a measured 3.43 (Liu et al., MRS Proceedings) and 6.02 (Physical Review B 82, 075208, 2010). So these values are this method's, and aren't known to be a real contact's.", "properties": {}}, "notes": ["on this polar face the barrier is rough, as the potential's slope in the semiconductor's middle is followed in a straight line to the face", "every interface is clean and at 0 K; the search lets the outer 3 to 4 Å of each crystal mix, which for a reactive metal can take up most or all of the contact, as that may be only 11 Å thick", "the search is short and can miss the lowest arrangement, and the barriers have no image lowering or band bending", "the k-mesh is shifted to leave out the zone's centre, so states at a band's very edge aren't sampled; a negative barrier means that the Fermi level lies in the band, and its size is rough", "VASP supplied the band edges' small steps from the k-mesh to the true extrema, and the spin–orbit shift", "in choosing the cells, any more or less N than a stoichiometric face has was priced at whichever end of the semiconductor's range of chemical potentials favours it least", "the search could add or remove outer atoms, so the element that meets the contact needn't be the one that usually ends this face"], "caution": "Some of these results are doubtful; see the notes after them.", "electron_barrier_eV": 0.48, "hole_barrier_eV": 2.68, "hse06_band_gap_eV": 3.15, "interface_energy_J_per_m2": -0.72, "interface_energy_with_no_reservoir_J_per_m2": 0.12, "values_are": "means over the cells", "cells_without_a_result": 0, "barrier_standard_error_eV": 0.27, "barrier_standard_error_is": "from the 0.27 eV by which such a contact's cells usually scatter", "chemical_potentials_against_the_elements_eV": {"Ga": -0.65, "N": -0.65, "Hf": -0.43}, "cells": [{"contact_face": "(0001)", "contact_strains_percent": [6.0, 6.0], "area_angstrom2": 61.6, "formula": "Ga69Hf25N64", "electron_barrier_eV": 0.48, "hole_barrier_eV": 2.68, "interface_energy_J_per_m2": -0.72, "rough_electron_barrier_at_the_opposite_face_eV": 0.32, "k_mesh": [4, 4, 1], "largest_force_eV_per_angstrom": 0.138, "relaxation_settled": false, "thickest_mixed_layer_angstrom": 2.8, "contact_atoms": 38, "contact_atoms_over_3.6_angstrom_from_the_semiconductors": 14, "structure_from_the_learned_potential": {"lattice_angstrom": [[6.377, 5.523, 0.0], [-7.971, 2.761, 0.0], [4.956, 1.103, 34.411]], "species": ["Hf", "Ga", "Ga", "Hf", "Hf", "Ga", "Hf", "Hf", "Ga", "N", "N", "Hf", "Hf", "Hf", "Hf", "N", "N", "N", "N", "N", "N", "Ga", "N", "Ga", "N", "Ga", "N", "Ga", "Ga", "Ga", "N", "N", "N", "Ga", "Ga", "Ga", "Ga", "Ga", "Ga", "Ga", "Ga", "N", "N", "N", "N", "N", "N", "N", "Ga", "Ga", "Ga", "Ga", "Ga", "Ga", "Ga", "N", "N", "N", "N", "N", "N", "N", "Ga", "Ga", "Ga", "Ga", "Ga", "Ga", "Ga", "N", "N", "N", "N", "N", "N", "N", "Ga", "Ga", "Ga", "Ga", "Ga", "Ga", "Ga", "N", "N", "N", "N", "N", "N", "N", "Ga", "Ga", "Ga", "Ga", "Ga", "Ga", "Ga", "N", "N", "N", "N", "N", "N", "N", "Ga", "Ga", "Ga", "Ga", "Ga", "Ga", "Ga", "N", "N", "N", "N", "N", "N", "N", "Ga", "Ga", "Ga", "Ga", "Ga", "Ga", "Ga", "N", "N", "N", "N", "N", "N", "N", "Hf", "Hf", "Hf", "Hf", "Ga", "Ga", "Ga", "Hf", "N", "Hf", "Ga", "Ga", "Ga", "Hf", "Hf", "Hf", "Hf", "Hf", "Ga", "Ga", "Ga", "Hf", "Hf", "Hf", "Hf", "Hf"], "cartesian_positions_angstrom": [[-2.224, 0.809, -13.692], [1.526, 5.593, -13.527], [-2.741, 3.812, -13.555], [-1.387, 6.339, -13.487], [3.407, 3.267, -13.651], [0.604, 0.861, -13.31], [-4.824, 2.379, -11.412], [-1.566, 2.429, -11.224], [0.241, 5.091, -11.255], [-1.328, 6.156, -11.328], [3.205, 3.318, -11.498], [3.228, 5.318, -11.026], [-3.078, 5.161, -10.916], [1.436, 2.442, -11.216], [-7.968, 2.558, -10.758], [1.526, 6.189, -10.195], [-3.249, 3.153, -10.342], [-0.018, 3.476, -10.152], [-6.23, 3.461, -10.131], [-1.639, 0.703, -9.962], [-3.19, 5.495, -8.872], [1.539, 6.325, -8.194], [3.151, 5.423, -7.482], [-3.197, 3.517, -8.365], [1.643, 2.674, -7.513], [0.027, 3.605, -8.17], [-1.594, 8.192, -7.515], [-1.627, 0.846, -8.028], [-6.34, 3.58, -8.121], [3.411, 3.495, -7.684], [-0.06, 5.44, -7.506], [-4.739, 2.677, -7.552], [-1.613, 2.738, -7.542], [-1.838, 6.235, -7.652], [-4.753, 2.758, -5.546], [-3.192, 5.559, -5.538], [-1.62, 2.78, -5.542], [0.019, 5.5, -5.493], [0.014, 0.001, -5.486], [1.579, 2.739, -5.493], [3.172, 5.521, -5.486], [-6.356, 3.666, -4.902], [3.152, 3.689, -4.854], [-3.193, 3.697, -4.891], [-1.561, 6.451, -4.856], [-1.595, 0.928, -4.912], [-0.013, 3.66, -4.898], [1.592, 6.452, -4.894], [-6.377, 3.682, -2.917], [3.188, 3.682, -2.917], [-3.188, 3.682, -2.917], [-1.594, 6.443, -2.917], [-1.594, 0.92, -2.917], [0.0, 3.682, -2.917], [1.594, 6.443, -2.917], [-4.783, 2.761, -2.277], [-3.188, 5.522, -2.277], [-1.594, 2.761, -2.277], [0.0, 5.522, -2.277], [0.0, 0.0, -2.277], [1.594, 2.761, -2.277], [3.188, 5.522, -2.277], [-4.783, 2.761, -0.32], [-3.188, 5.522, -0.32], [-1.594, 2.761, -0.32], [0.0, 5.522, -0.32], [0.0, 0.0, -0.32], [1.594, 2.761, -0.32], [3.188, 5.522, -0.32], [-6.377, 3.682, 0.32], [3.188, 3.682, 0.32], [-3.188, 3.682, 0.32], [-1.594, 6.443, 0.32], [-1.594, 0.92, 0.32], [0.0, 3.682, 0.32], [1.594, 6.443, 0.32], [-6.377, 3.682, 2.277], [3.188, 3.682, 2.277], [-3.188, 3.682, 2.277], [-1.594, 6.443, 2.277], [-1.594, 0.92, 2.277], [0.0, 3.682, 2.277], [1.594, 6.443, 2.277], [-4.783, 2.761, 2.917], [-3.188, 5.522, 2.917], [-1.594, 2.761, 2.917], [0.0, 5.522, 2.917], [0.0, 0.0, 2.917], [1.594, 2.761, 2.917], [3.188, 5.522, 2.917], [-4.782, 2.764, 4.85], [-3.19, 5.518, 4.866], [-1.582, 2.767, 4.857], [-0.003, 5.514, 4.856], [0.008, 0.005, 4.866], [1.587, 2.773, 4.857], [3.184, 5.531, 4.866], [-6.361, 3.698, 5.511], [3.18, 3.682, 5.504], [-3.184, 3.664, 5.511], [-1.588, 6.439, 5.503], [-1.592, 0.932, 5.503], [0.0, 3.684, 5.556], [1.574, 6.452, 5.511], [-3.172, 3.627, 7.441], [1.535, 6.463, 7.441], [-6.334, 3.729, 7.441], [-1.59, 0.96, 7.434], [3.156, 3.672, 7.435], [-1.566, 6.424, 7.435], [-0.0, 3.686, 7.518], [-3.191, 5.492, 7.993], [-7.942, 2.779, 7.99], [3.159, 5.545, 7.992], [-1.589, 2.767, 8.206], [-0.001, 5.52, 8.206], [1.589, 2.769, 8.205], [-4.783, 2.765, 8.174], [-3.185, 5.378, 9.861], [-7.843, 2.844, 9.858], [3.058, 5.598, 9.859], [-4.781, 2.767, 10.134], [-1.561, 2.754, 10.209], [1.59, 2.801, 10.208], [-0.025, 5.506, 10.21], [-1.662, 6.501, 10.583], [-1.605, 0.838, 10.581], [3.269, 3.721, 10.584], [0.001, 3.686, 10.968], [-6.384, 3.676, 10.822], [1.609, 6.448, 10.826], [-3.195, 3.7, 10.829], [4.785, 4.608, 11.656], [-6.552, 3.457, 12.97], [1.879, 6.41, 12.98], [-3.292, 3.958, 12.986], [2.671, 3.398, 13.197], [-1.078, 6.146, 13.198], [-1.591, 1.518, 13.212], [-0.0, 3.686, 13.286], [-4.781, 2.771, 14.302], [4.784, 4.6, 14.433], [0.002, 1.175, 15.548], [2.185, 4.947, 15.576], [-2.207, 4.953, 15.606], [0.137, 7.072, 15.615], [-5.12, 4.644, 15.62], [-2.995, 2.119, 15.634], [4.789, 4.622, 17.097], [-0.017, 3.69, 16.844], [-0.882, 6.123, 18.288], [2.515, 3.308, 18.273], [-1.622, 1.723, 18.304], [-6.81, 3.504, 18.205], [-3.218, 4.09, 18.304], [2.003, 6.239, 18.211], [4.905, 4.47, 20.014], [-0.08, 3.782, 19.765]]}, "structure_relaxed_in_r2scan": {"lattice_angstrom": [[6.377, 5.523, 0.0], [-7.971, 2.761, 0.0], [4.437, 1.312, 34.433]], "species": ["Hf", "Ga", "Ga", "Hf", "Hf", "Ga", "Hf", "Hf", "Ga", "N", "N", "Hf", "Hf", "Hf", "Hf", "N", "N", "N", "N", "N", "N", "Ga", "N", "Ga", "N", "Ga", "N", "Ga", "Ga", "Ga", "N", "N", "N", "Ga", "Ga", "Ga", "Ga", "Ga", "Ga", "Ga", "Ga", "N", "N", "N", "N", "N", "N", "N", "Ga", "Ga", "Ga", "Ga", "Ga", "Ga", "Ga", "N", "N", "N", "N", "N", "N", "N", "Ga", "Ga", "Ga", "Ga", "Ga", "Ga", "Ga", "N", "N", "N", "N", "N", "N", "N", "Ga", "Ga", "Ga", "Ga", "Ga", "Ga", "Ga", "N", "N", "N", "N", "N", "N", "N", "Ga", "Ga", "Ga", "Ga", "Ga", "Ga", "Ga", "N", "N", "N", "N", "N", "N", "N", "Ga", "Ga", "Ga", "Ga", "Ga", "Ga", "Ga", "N", "N", "N", "N", "N", "N", "N", "Ga", "Ga", "Ga", "Ga", "Ga", "Ga", "Ga", "N", "N", "N", "N", "N", "N", "N", "Hf", "Hf", "Hf", "Hf", "Ga", "Ga", "Ga", "Hf", "N", "Hf", "Ga", "Ga", "Ga", "Hf", "Hf", "Hf", "Hf", "Hf", "Ga", "Ga", "Ga", "Hf", "Hf", "Hf", "Hf", "Hf"], "cartesian_positions_angstrom": [[-1.687, 0.512, -13.544], [1.908, 5.186, -13.337], [-2.382, 3.881, -13.419], [-0.897, 6.335, -13.529], [3.463, 2.848, -13.664], [1.194, 0.807, -13.389], [-4.826, 2.688, -11.366], [-1.552, 2.719, -11.04], [-0.037, 5.624, -10.991], [-1.624, 6.413, -9.902], [3.185, 3.642, -9.984], [3.232, 5.531, -10.806], [-3.156, 5.462, -10.91], [1.647, 2.777, -11.121], [-7.973, 2.691, -10.858], [1.565, 6.496, -10.085], [-3.221, 3.563, -10.137], [0.029, 3.753, -10.156], [-6.3, 3.692, -10.148], [-1.543, 0.967, -9.9], [-3.202, 5.487, -7.446], [1.577, 6.462, -8.146], [3.176, 5.538, -7.452], [-3.197, 3.654, -8.149], [1.576, 2.759, -7.489], [0.007, 3.707, -8.177], [-1.559, 8.298, -7.435], [-1.576, 0.94, -7.995], [-6.353, 3.688, -8.154], [3.184, 3.683, -8.05], [0.02, 5.515, -7.458], [-4.784, 2.766, -7.48], [-1.585, 2.803, -7.467], [-1.595, 6.436, -8.008], [-4.782, 2.766, -5.521], [-3.198, 5.513, -5.496], [-1.59, 2.784, -5.511], [0.012, 5.519, -5.509], [0.016, 0.008, -5.488], [1.583, 2.76, -5.525], [3.18, 5.531, -5.498], [-6.366, 3.69, -4.866], [3.179, 3.684, -4.875], [-3.19, 3.678, -4.866], [-1.594, 6.44, -4.875], [-1.592, 0.931, -4.877], [0.005, 3.685, -4.867], [1.592, 6.454, -4.868], [-6.377, 3.682, -2.917], [3.188, 3.682, -2.917], [-3.188, 3.682, -2.917], [-1.594, 6.443, -2.917], [-1.594, 0.92, -2.917], [0.0, 3.682, -2.917], [1.594, 6.443, -2.917], [-4.783, 2.761, -2.277], [-3.188, 5.522, -2.277], [-1.594, 2.761, -2.277], [0.0, 5.522, -2.277], [0.0, 0.0, -2.277], [1.594, 2.761, -2.277], [3.188, 5.522, -2.277], [-4.783, 2.761, -0.32], [-3.188, 5.522, -0.32], [-1.594, 2.761, -0.32], [0.0, 5.522, -0.32], [0.0, 0.0, -0.32], [1.594, 2.761, -0.32], [3.188, 5.522, -0.32], [-6.377, 3.682, 0.32], [3.188, 3.682, 0.32], [-3.188, 3.682, 0.32], [-1.594, 6.443, 0.32], [-1.594, 0.92, 0.32], [0.0, 3.682, 0.32], [1.594, 6.443, 0.32], [-6.377, 3.682, 2.277], [3.188, 3.682, 2.277], [-3.188, 3.682, 2.277], [-1.594, 6.443, 2.277], [-1.594, 0.92, 2.277], [0.0, 3.682, 2.277], [1.594, 6.443, 2.277], [-4.783, 2.761, 2.917], [-3.188, 5.522, 2.917], [-1.594, 2.761, 2.917], [0.0, 5.522, 2.917], [0.0, 0.0, 2.917], [1.594, 2.761, 2.917], [3.188, 5.522, 2.917], [-4.782, 2.761, 4.86], [-3.19, 5.514, 4.877], [-1.585, 2.764, 4.868], [-0.002, 5.513, 4.867], [0.008, 0.002, 4.878], [1.588, 2.767, 4.867], [3.183, 5.528, 4.878], [-6.36, 3.694, 5.504], [3.181, 3.679, 5.495], [-3.186, 3.662, 5.506], [-1.589, 6.437, 5.494], [-1.592, 0.928, 5.496], [0.0, 3.681, 5.54], [1.576, 6.451, 5.505], [-3.181, 3.623, 7.459], [1.54, 6.466, 7.458], [-6.327, 3.716, 7.457], [-1.591, 0.956, 7.447], [3.157, 3.667, 7.444], [-1.567, 6.422, 7.444], [-0.001, 3.681, 7.52], [-3.189, 5.493, 7.98], [-7.944, 2.775, 7.974], [3.162, 5.536, 7.978], [-1.588, 2.764, 8.182], [-0.001, 5.515, 8.178], [1.589, 2.765, 8.181], [-4.782, 2.76, 8.179], [-3.172, 5.392, 9.866], [-7.865, 2.838, 9.858], [3.069, 5.571, 9.862], [-4.778, 2.762, 10.225], [-1.568, 2.742, 10.222], [1.597, 2.793, 10.213], [-0.03, 5.51, 10.209], [-1.663, 6.508, 10.538], [-1.613, 0.824, 10.531], [3.28, 3.708, 10.55], [0.004, 3.685, 10.933], [-6.414, 3.678, 10.794], [1.613, 6.409, 10.791], [-3.17, 3.718, 10.798], [4.788, 4.608, 11.698], [-6.453, 3.435, 12.963], [1.85, 6.504, 12.962], [-3.355, 3.846, 12.988], [2.686, 3.37, 13.306], [-1.115, 6.123, 13.34], [-1.599, 1.535, 13.316], [0.006, 3.685, 13.201], [-4.794, 2.785, 14.499], [4.766, 4.609, 14.437], [-0.028, 1.133, 15.595], [2.138, 4.955, 15.551], [-2.188, 4.955, 15.648], [0.145, 7.062, 15.675], [-5.154, 4.663, 15.721], [-3.044, 2.1, 15.707], [4.689, 4.606, 17.131], [0.023, 3.628, 16.848], [-0.937, 6.035, 18.205], [2.488, 3.218, 18.37], [-1.696, 1.72, 18.295], [-6.871, 3.483, 18.334], [-3.183, 4.171, 18.377], [1.943, 6.195, 18.309], [4.639, 4.55, 19.956], [-0.008, 3.602, 19.848]]}}], "notes_on_the_results": {"notes": ["the relaxation of cell 1 stopped before it had settled, so those values aren't a fully relaxed interface's", "in its cell the two crystals have mixed, so the interface isn't abrupt: the barrier there is that of the mixed layer found, and not of the contact's own crystal and face, and the interface energy includes the heat of that reaction, as far as this thin cell and short search let it go", "the search could add or remove atoms at the chemical potentials given, as if from a reservoir, and the interface energy includes what that gained; had the two crystals been their only source, with pure elements left over, the same cells would give 0.12 J/m², or less if those elements reacted in turn"]}, "run_times": ["structure search with the learned potential PET-MAD (158 atoms): 775 s on 16 vCPUs (AMD EPYC).", "r²SCAN relaxation in our DFT code (158 atoms): 1,025 s on 16 vCPUs (Intel Xeon).", "r²SCAN single point in our DFT code (158 atoms): 1,869 s on 16 vCPUs (Intel Xeon)."]}